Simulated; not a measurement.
{"formula": "Y3CuO6", "space_group": "P-1", "property": "point defect", "of": {"defect": "Cl on O's site", "site": ["O", "2i", 0.1499, 0.2904, 0.388]}, "method": {"name": "DD-RSH-CAM supercell at one k-point, with the atoms held where r²SCAN left them after a search in PBEsol, and corrected for its size", "program": "VASP 6.6.1, with our DFT code for the band gap and the permittivities, and pydefect 0.10.1 for the correction", "known_error": "Seventeen donors' levels were 0.19 eV from measured ones on average, but the six deeper than 0.1 eV were 0.4 off and the worst 1.7."}, "notes": ["Only the nearest neighbours are listed, so longer bonds may be left out.", "The remaining notes are on the crystal's structure and ground state.", "In our tests on oxides and fluorides of Cu or Ag that is beyond divalent, the gap in r²SCAN was typically 45 to 65% narrower than HSE06's, which may itself be too wide."], "caution": "Some of these results are doubtful; see the notes after them.", "values": {"host_band_gap_eV": 3.57, "stable_charges": null, "transition_levels": [{"charges": "+1/0", "above_valence_band_eV": null, "below_conduction_band_eV": null}]}, "structure": {"cell": {"a": 3.579, "b": 5.394, "c": 6.826, "alpha": 91.11, "beta": 102.29, "gamma": 91.53}, "sites": [["Y", "1a", 0, 0, 0], ["Y", "2i", 0.3908, 0.468, 0.73], ["Cu", "1b", 0, 0, 0.5], ["O", "2i", 0.1236, 0.8049, 0.302], ["O", "2i", 0.1499, 0.2904, 0.388], ["O", "2i", 0.4798, 0.7428, 0.9788]], "relaxed_in": "r²SCAN", "starting_structure": "a calculated one from the Open Quantum Materials Database"}, "ground_state": {"method": "r²SCAN", "program": "our DFT code", "energy_above_hull_meV_per_atom": 20, "magnetic_order": "none"}, "notes_on_the_results": {"notes": ["Charges from +1 to −1 were calculated, in a supercell of 60 atoms whose images lie 9.9 Å apart. There, at one mean-value k-point, away from Γ, VASP relaxed eleven defect structures with PBEsol, and then, with r²SCAN, the best at each charge that the defect held. A relaxation stops, often at its first step in the second functional, once it is predicted to gain under 4 meV more in the first or 8 meV in the second, and that gain is counted. One that runs out of steps may have up to 50 meV left. The size correction (after Kumagai and Oba) uses a static permittivity of 12 to 21 by axis. Of three sites it is on the one that is lowest at a charge of +1, by 0.08 and 0.10 eV in PBEsol. Its other charges were started only there, and on another site its levels may differ.", "VASP then ran DD-RSH-CAM on two of the defect's structures and on the perfect cell, with the atoms held. Those are the states that were stable in r²SCAN or might become so, and the hybrid hasn't tested any other charge. The valence-band top is the perfect cell's highest level, moved by r²SCAN's step from its k-point to the true top, and the gap of 3.6 eV is DD-RSH-CAM's by our DFT code. DD-RSH-CAM's share of exact exchange falls from 100% at short range to 19% at long range, which is the inverse of the crystal's electronic permittivity, and is half way between at 0.3 Å. In our tests DD-RSH-CAM gives Cu₂O its measured gap, but makes those of CuCl, CuBr and CuI 0.5 to 0.8 eV too wide.", "As the Fermi level rises through the gap, the defect's charge seems to go from +1 to 0. (+1/0) isn't settled, and came out 0.12 eV above the valence-band top and 3.45 eV below the conduction-band bottom. No negative state was found to be stable in the gap.", "Counting from the valence-band top, the study from r²SCAN's energies, in HSE06's gap of 2.3 eV, has (+1/0) at 1.35 eV. That puts (+1/0) 0.90 eV below HSE06's conduction-band bottom.", "At a charge of +1, it has 1 Cu at 2.09 Å and 4 Y at 2.60 to 2.98 Å, where O had 1 Cu at 1.87 Å and 4 Y at 2.35 to 2.99 Å. At a charge of 0, with one unpaired electron and 54% of the atoms' spin on six Cu, it has 1 Cu at 2.19 Å and 4 Y at 2.56 to 2.93 Å, where O had 1 Cu at 1.87 Å and 4 Y at 2.35 to 2.99 Å.", "At a charge of 0 the host's own atoms have taken moments in the hybrid, which the runs without spin lack. That can make it far too stable, so these levels and energies can't be trusted. At a charge of −1 the extra electrons spread widely from each of the search's usual starting structures that settled in PBEsol, whose conduction band lies too low. So three distorted starting structures were relaxed again at a k-point where that band lies 0.23 eV higher. None gave a settled structure with those electrons localised in the gap. A DX centre isn't ruled out."]}, "run_times": {"this_property": ["Our DFT code, r²SCAN DFPT permittivity and Born charges with their ground state (10 atoms, 192 k-points, further k-points of its own for the field's response): 23 s on 16 vCPUs (AMD EPYC).", "Our DFT code, RPA@r²SCAN dielectric matrix at one q-point with its ground state (10 atoms, 4 k-points, 1,155 empty bands, 150 eV screening cutoff): 15 s on 16 vCPUs (AMD EPYC).", "Our DFT code, DD-RSH-CAM single point (10 atoms, 128 k-points): 2.1 min on 16 vCPUs (AMD EPYC).", "Our DFT code, DD-RSH-CAM's screened stand-in single point with band energies (10 atoms, 128 k-points, bands at 1 k-point): 2.2 min on 16 vCPUs (AMD EPYC).", "Our DFT code, r²SCAN single point (10 atoms, 84 k-points): 9 s on 4 vCPUs (AMD EPYC).", "Our DFT code, HSE06 single point with band energies (10 atoms, 128 k-points, bands at 1 k-point): 2.6 min on 16 vCPUs (AMD EPYC).", "Our DFT code, r²SCAN single point with band energies (10 atoms, 144 k-points, bands at 4 k-points): 10 s on 4 vCPUs (AMD EPYC).", "Our DFT code, r²SCAN DFPT Γ-point phonons, permittivity and Born charges with their ground state (10 atoms, 192 k-points, further k-points of its own for the field's response): 38 s on 16 vCPUs (Intel Xeon).", "pydefect, finite-size charge corrections, 11 runs: 2 to 3 s each on 4 vCPUs, summing to 27 s.", "Its runs, timed or not, include those on the perfect crystal, and the semilocal search for the defect's structures."]}}